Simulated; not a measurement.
{"series": "Loss of NH2 from M(MeCp)(NH2)3 as a radical, in the gas", "what_changes": "the central atom, M", "about": "These values are gathered from the members' own records, and the series may have further members that aren't given here. A pair of members is compared in the methods that have both. The methods disagree on it if two put it in opposite orders, each by more than any stated margin, and it's otherwise too close to tell if one is within that margin. Signs are counted likewise. A percentage is null where the mean size is within the margin. Agreement between methods doesn't show that they're right.", "quantities": [{"quantity": "the reaction's enthalpy at 298 K, in kJ/mol", "methods_and_checks": ["Single points, in Gaussian bases, on PBE0-D3(BJ) structures, with shared vibrational and spin–orbit terms. CCSD(T) is in a triple-zeta basis, with MP2's correction to quadruple zeta. A member may never have been made. The check that follows covers only the members that are marked as within it. On 30 measured transition metals' bond enthalpies (nearly all to F, Cl or methyl, and none of them to Zr or Hf), ωB97M-V is off by a mean of 18 kJ/mol (4.8%), and passes the marks that were set beforehand."], "members": [{"member": "Ti(MeCp)(NH2)3", "note": "ωB97M-V's reaction energy is 26 kJ/mol below CCSD(T)'s 339 (both electronic), so the main value is unsure.", "ωB97M-V": 298.3, "PBE0-D3(BJ)": 301.9, "r²SCAN-D4": 320.2, "ωB97M(2)": 323.4, "CCSD(T)": 323.9}, {"member": "Zr(MeCp)(NH2)3", "ωB97M-V": 396.6, "PBE0-D3(BJ)": 382.8, "r²SCAN-D4": 379.8, "ωB97M(2)": 399.9, "CCSD(T)": 394.9}, {"member": "Hf(MeCp)(NH2)3", "ωB97M-V": 428.3, "PBE0-D3(BJ)": 410.0, "r²SCAN-D4": 406.1, "ωB97M(2)": 429.8, "CCSD(T)": 425.7}], "agreement": {"margin": 4.0, "all methods": {"on_each_member's_sign": {"agree": 3, "disagree": 0}, "on_each_pair's_order": {"agree": 3, "disagree": 0}}, "PBE0-D3(BJ) against ωB97M-V": {"on_each_member's_sign": {"agree": 3, "disagree": 0}, "on_each_pair's_order": {"agree": 3, "disagree": 0}, "mean_difference": -9.5, "mean_absolute_difference_as_percent_of_the_mean_size": 3.2, "mean_absolute_difference_in_changes_between_members_as_percent_of_their_mean_size": 16.8}, "r²SCAN-D4 against ωB97M-V": {"on_each_member's_sign": {"agree": 3, "disagree": 0}, "on_each_pair's_order": {"agree": 3, "disagree": 0}, "mean_difference": -5.7, "mean_absolute_difference_as_percent_of_the_mean_size": 5.4, "mean_absolute_difference_in_changes_between_members_as_percent_of_their_mean_size": 33.9}, "ωB97M(2) against ωB97M-V": {"on_each_member's_sign": {"agree": 3, "disagree": 0}, "on_each_pair's_order": {"agree": 3, "disagree": 0}, "mean_difference": 9.97, "mean_absolute_difference_as_percent_of_the_mean_size": 2.7, "mean_absolute_difference_in_changes_between_members_as_percent_of_their_mean_size": 18.2}, "CCSD(T) against ωB97M-V": {"on_each_member's_sign": {"agree": 3, "disagree": 0}, "on_each_pair's_order": {"agree": 3, "disagree": 0}, "mean_difference": 7.1, "mean_absolute_difference_as_percent_of_the_mean_size": 2.7, "mean_absolute_difference_in_changes_between_members_as_percent_of_their_mean_size": 21.7}}}, {"quantity": "the length of the bond that breaks, in Å", "methods_and_checks": ["Relaxed in PBE0-D3(BJ), in the DFT code. On 33 measured gas-phase bond lengths, PBE0-D3(BJ) is off by a mean of 0.009 Å (0.5%), and passes the marks that were set beforehand."], "members": [{"member": "Ti(MeCp)(NH2)3", "PBE0-D3(BJ)": 1.906}, {"member": "Zr(MeCp)(NH2)3", "PBE0-D3(BJ)": 2.056}, {"member": "Hf(MeCp)(NH2)3", "PBE0-D3(BJ)": 2.04}]}]}